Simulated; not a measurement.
{"formula": "C5H6O4", "space_group": "P-1", "property": "Bader charges", "method": {"name": "r²SCAN+rVV10, with Bader's analysis of the density", "program": "our DFT code", "known_error": "In our tests on over 100 crystals, our DFT code's and VASP's mean charges of an element differed by 0.01 e in the median, and by about 0.3 e at most, in perchlorates, where our DFT code's match a calculation with all the electrons."}, "notes": ["Sites are numbered by element in the order of the structure's list, and are given only where an element's atoms differ by 0.05 e or more.", "A Bader charge is not an oxidation state: in a salt it's usually smaller, and in an alloy it also counts how the atoms share the space.", "Our own script averages the atoms' charges, and gives any maximum of the density on a bond between two like atoms of a non-metal or metalloid to those atoms.", "The remaining notes are on the crystal's structure and ground state.", "In a crystal of molecules, the gap in r²SCAN+rVV10 was typically 35 to 45% narrower than by G₀W₀ in our tests."], "caution": "The crystal's structure or ground state is in some doubt; see the notes after the results.", "structure": {"cell": {"a": 5.488, "b": 6.882, "c": 7.816, "alpha": 91.86, "beta": 68.05, "gamma": 80.61}, "sites": [["C", "2i", 0.0894, 0.4383, 0.1813], ["C", "2i", 0.1046, 0.7964, 0.1324], ["C", "2i", 0.166, 0.6241, 0.2316], ["C", "2i", 0.2716, 0.6319, 0.3602], ["C", "2i", 0.3552, 0.8011, 0.425], ["H", "2i", 0.125, 0.5366, 0.7903], ["H", "2i", 0.1359, 0.3202, 0.2598], ["H", "2i", 0.1981, 0.3891, 0.0338], ["H", "2i", 0.2423, 0.9364, 0.9237], ["H", "2i", 0.3086, 0.4986, 0.4238], ["H", "2i", 0.3894, 0.0702, 0.4104], ["O", "2i", 0.1254, 0.1124, 0.8204], ["O", "2i", 0.3073, 0.8271, -0.0124], ["O", "2i", 0.301, 0.9716, 0.3649], ["O", "2i", 0.4721, 0.7765, 0.5332]], "relaxed_in": "r²SCAN+rVV10", "starting_structure": "a measured one from the Crystallography Open Database"}, "values": {"mean_charges_e": {"C": 0.66, "H": 0.27, "O": -1.23}, "charges_of_unlike_sites_e": {"C1": -0.01, "C2": 1.71, "C3": -0.05, "C4": 0.01, "C5": 1.65, "H1": 0.05, "H2": 0.06, "H3": 0.05, "H4": 0.66, "H5": 0.13, "H6": 0.66}, "mean_basin_volumes_Å3": {"C": 8.2, "H": 4.5, "O": 16.6}}, "ground_state": {"method": "r²SCAN+rVV10", "program": "our DFT code", "energy_above_hull_meV_per_atom": 173, "magnetic_order": "none"}, "notes_on_the_results": {"notes": ["The remaining notes are on the crystal's structure and ground state.", "Its volume ends 10% smaller than in the measured structure from which it began. The calculation leaves out thermal and zero-point expansion.", "Learned potentials relaxed some other structures of this formula and put them higher, and DFT didn't calculate them, so one may still be lower."]}, "run_times": {"this_property": ["Our DFT code, r²SCAN+rVV10 single point with Bader charges (30 atoms, 168 k-points): 9 s on 16 vCPUs (AMD EPYC)."]}}